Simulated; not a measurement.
{"formula": "NaB3SeO7", "space_group": "P2_1/c", "property": "orbital make-up of the electronic states", "method": {"name": "r²SCAN, with Löwdin's projections of the states", "program": "our DFT code", "known_error": "In our tests on 61 crystals, our DFT code and VASP agreed within 0.05 eV on a centre and 1 point on a share nine times in ten, but another choice of orbitals often changes a share by 10 to 60% of itself, and typically moves a centre by 0.1 eV, or by 0.3 for an early metal's d and 0.7 for a metal's p."}, "notes": ["Our DFT code projects the states on free atoms' orbitals, made orthogonal by Löwdin's method, and our own script averages over energy, so counts and shares are approximate.", "A shell's centre is the mean energy of the middle 80% of its filled states, over all its element's atoms, and its marks are the means around their 10% and 90% points. Its count includes its share of the bonds, so a formally empty shell has one too.", "What a shell has below the lowest energy that is counted, as in the 2s bands of N, O and F, is left out, so its count can be short.", "Energies are from the valence-band top, and states are counted down to −12 eV. A shell may have gaps between its marks, so its centre is a mean and needn't be a level. Weight in a distant band can pull a mark far out, and the centre too.", "The shares of the highest filled and the lowest empty state are means over any states that are degenerate with them. Those within 0.3 eV can differ, since a flatter band nearby can outweigh that state.", "The rest of the states lies in shells that aren't named, such as most elements' outer s, or in no orbital, as between the atoms. Most metals' empty p shells aren't projected on, so their neighbours' counts and shares take in part of that weight.", "These states are calculated without spin–orbit coupling, which would split Se 4p.", "The remaining notes are on the crystal's structure and ground state.", "The gap in r²SCAN is typically 20 to 30% too narrow, by our tests."], "structure": {"cell": {"a": 4.492, "b": 15.889, "c": 8.665, "beta": 98.53}, "sites": [["Na", "4e", 0.1714, 0.1082, 0.4557], ["B", "4e", 0.0122, 0.2392, 0.7254], ["B", "4e", 0.0134, 0.1817, 0.98], ["B", "4e", 0.174, 0.5947, 0.7498], ["Se", "4e", 0.343, 0.5111, 0.2819], ["O", "4e", 0.0255, 0.5172, 0.7989], ["O", "4e", 0.0578, 0.1911, 0.1393], ["O", "4e", 0.0811, 0.2477, 0.8862], ["O", "4e", 0.0903, 0.6076, 0.5819], ["O", "4e", 0.101, 0.6669, 0.8406], ["O", "4e", 0.3856, 0.5859, 0.1584], ["O", "4e", 0.5001, 0.58, 0.793]], "relaxed_in": "r²SCAN", "starting_structure": "a calculated one from the Materials Project"}, "values": {"filled_shells": {"B 2p": {"electrons_per_atom": 1.1, "centre_eV": -5.56, "lower_mark_eV": -8.2, "upper_mark_eV": -2.7}, "Se 4p": {"electrons_per_atom": 2.2, "centre_eV": -4.62, "lower_mark_eV": -7.5, "upper_mark_eV": -1.2}, "O 2p": {"electrons_per_atom": 4.9, "centre_eV": -3.24, "lower_mark_eV": -7.6, "upper_mark_eV": -0.8}}, "shares_within_0.3_eV_of_the_valence_band_top_percent": {"O 2p": 81, "Se 4p": 8, "B 2p": 1, "the rest": 10}, "shares_within_0.3_eV_of_the_conduction_band_bottom_percent": {"Se 4p": 55, "O 2p": 29, "B 2p": 2, "the rest": 14}, "shares_of_the_highest_filled_state_percent": {"O 2p": 80, "Se 4p": 8, "the rest": 11}, "shares_of_the_lowest_empty_state_percent": {"Se 4p": 53, "O 2p": 29, "B 2p": 2, "the rest": 16}}, "ground_state": {"method": "r²SCAN", "program": "our DFT code", "energy_above_hull_meV_per_atom": 0, "magnetic_order": "none"}, "run_times": {"this_property": ["Our DFT code, r²SCAN single point with density of states (48 atoms, 54 k-points, 364-point k-mesh for the density of states): 2.4 min on 16 vCPUs (AMD EPYC)."]}}